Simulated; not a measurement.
{"formula": "CePd2Al2", "space_group": "P4/nmm", "property": "magnetic ground state among collinear orders", "method": {"name": "r²SCAN", "program": "dft", "known_error": "On compounds of Ce, Yb and the actinides in our tests, it told rightly whether a magnet has a net moment or is an antiferromagnet in 29 of 41, and gave moments to 30 of 43 that have no magnetic order."}, "notes": ["The moments are spins alone, and a site's is that within a sphere whose radius is about 0.4 of its atom's shortest bond.", "The polarisation is averaged over about 0.1 eV.", "r²SCAN leaves the 4f electron of trivalent Ce at the Fermi level, which can make an insulator a metal. A partly filled 4f shell has several states in r²SCAN, and a calculation can end in one that is up to 0.1 eV per atom above the lowest.", "r²SCAN can give a metal moments that are too large, or that the real one lacks, and can choose the wrong order.", "The moment on Ce is the spin alone, without the orbital moment, which opposes the spin and is usually larger."], "caution": "Some of these results are doubtful; see the notes after them.", "structure": {"origin_choice": 2, "cell": {"a": 4.372, "c": 10.081}, "sites": [["Ce", "2c", 0.25, 0.25, 0.249], ["Pd", "2a", 0.75, 0.25, 0], ["Pd", "2c", 0.25, 0.25, 0.6305], ["Al", "2b", 0.75, 0.25, 0.5], ["Al", "2c", 0.25, 0.25, 0.877]], "relaxed_in": "r²SCAN", "starting_structure": "a measured one from the Crystallography Open Database"}, "values": {"magnetic_order": "ferromagnetic", "kind_of_order_is_decided_in_this_method": false, "net_moment_μB_per_formula_unit": 1.27, "magnetisation_T": 0.15, "site_moments_μB": {"Ce": 1.01}, "spin_polarisation_at_fermi_level_percent": 6, "list_of_orders": [{"order": "parallel spins", "energy_meV_per_magnetic_atom": 0}, {"order": "spins opposed in none of the Ce–Ce pairs at 4.37 Å, none at 5.90 Å and all at 5.93 Å", "energy_meV_per_magnetic_atom": 2.4}, {"order": "spins opposed in half of the Ce–Ce pairs at 4.37 Å, half at 5.90 Å and half at 5.93 Å", "energy_meV_per_magnetic_atom": 2.4}, {"order": "spins opposed in all of the Ce–Ce pairs at 4.37 Å, half at 5.90 Å and half at 5.93 Å", "energy_meV_per_magnetic_atom": 4.8}]}, "ground_state": {"method": "r²SCAN", "program": "dft", "energy_above_hull_meV_per_atom": 5}, "notes_on_the_results": {"notes": ["By their coarse meshes of k-points, the list's energies can be several meV off.", "One compound that might be among its lowest competing phases, CePdAl (from the Materials Project, space group Pmmn, with 42 atoms in its primitive cell), went uncalculated, so the energy above the hull may be too low.", "The magnetic order is undecided, since the lowest states are too close to rank with confidence. One of them has opposed spins and no net moment, and the values are for another.", "This is the lowest state found from seven collinear starts. The list's distances and energies, per Ce, are from rougher runs with fewer k-points, on the structure relaxed from parallel spins. With the two compared states relaxed and with the full k-points, the best other state lies 0.1 meV per Ce higher. The list leaves out further states, from +5.1 up."]}}